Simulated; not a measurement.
{"formula": "K4Nb6O17", "space_group": "Pnma", "property": "the optical frequencies, with the atoms that move in each", "method": {"name": "lattice dynamics at Γ, starting from the crystal as relaxed in PBE", "program": "our DFT code", "run_in": "PBE", "as_run": ["Our DFT code calculated the vibrations at Γ by perturbation theory in PBE, for the relaxed crystal."], "in_general": "The harmonic frequencies at the zone centre of the primitive cell are calculated in the ground state's own method and magnetic order, for a metal or an insulator. They leave out the longitudinal shift, anharmonicity and the rest of the zone, so they can't show that a crystal is stable. Against 15 or more crystals' measurements, r²SCAN's and HSE06's highest frequency was typically 2 or 3% off, more if soft. Our DFT code gives the force constants, or VASP the forces on displaced atoms, from which our own scripts take them. The scripts impose the crystal's symmetry and the acoustic sum rule, and find the modes."}, "notes": ["Our DFT code calculated the vibrations at Γ by perturbation theory in PBE, for the relaxed crystal."], "caution": "Some of these results are doubtful; see the notes after them.", "values": {"lowest_optical_vibration_at_Γ_in_cm⁻¹": 16, "highest_vibration_at_Γ_without_the_longitudinal_shift_in_cm⁻¹": 886}, "structure": {"cell": {"a": 33.676, "b": 7.88, "c": 6.554}, "sites": [["K", "4c", 0.0178, 0.25, 0.2281], ["K", "4c", 0.0825, 0.25, 0.6656], ["K", "4c", 0.2178, 0.25, 0.3321], ["K", "4c", 0.2818, 0.25, 0.8347], ["Nb", "4c", 0.4052, 0.25, 0.3504], ["Nb", "4c", 0.4505, 0.25, 0.8071], ["Nb", "8d", 0.1256, 0.007, 0.2264], ["Nb", "8d", 0.1738, 0.0027, 0.7824], ["O", "4c", 0.0021, 0.25, 0.6356], ["O", "4c", 0.1199, 0.25, 0.204], ["O", "4c", 0.1683, 0.25, 0.7634], ["O", "4c", 0.3431, 0.25, 0.2736], ["O", "4c", 0.3804, 0.25, 0.6878], ["O", "4c", 0.4294, 0.25, 0.0997], ["O", "4c", 0.4539, 0.25, 0.5047], ["O", "8d", 0.0684, 0.5117, 0.2985], ["O", "8d", 0.1083, 0.5129, 0.9018], ["O", "8d", 0.1485, 0.0026, 0.484], ["O", "8d", 0.1784, 0.5007, 0.0792], ["O", "8d", 0.2241, 0.5235, 0.7014]], "relaxed_in": "PBE", "starting_structure": "a measured one from the Crystallography Open Database"}, "notes_on_the_results": {"notes": ["Optical vibrations at Γ in cm⁻¹, each with the element that has the largest share of its kinetic energy: 16 (58% Nb), 19 (59% Nb), 21 (60% Nb), 21 (59% Nb), 26 (62% Nb), 31 (65% Nb), 37 (57% Nb), 40 (60% Nb), 54 (54% Nb), 61 (76% K), 61 (79% K), 61 (98% K), 61 (98% K), 62 (85% K), 64 (46% K), 64 (75% K), 67 (44% Nb), 69 (67% Nb), 69 (67% K), 70 (69% Nb), 70 (89% Nb), 70 (85% Nb), 71 (75% K), 73 (75% Nb), 74 (74% Nb), 76 (83% K), 77 (44% Nb), 78 (69% K), 78 (79% K), 79 (45% Nb), 83 (52% K), 85 (56% K), 85 (71% K), 85 (57% K), 86 (81% K), 86 (55% K), 87 (72% K), 88 (85% K), 89 (59% Nb), 89 (52% Nb), 89 (81% K), 90 (85% K), 91 (78% K), 91 (62% Nb), 91 (60% Nb), 93 (84% K), 95 (83% K), 96 (93% K), 97 (90% K), 100 (74% K), 101 (54% K), 101 (83% K), 102 (75% K), 102 (83% K), 102 (84% K), 102 (73% K), 103 (56% K), 103 (80% K), 103 (77% K), 108 (83% K), 108 (84% K), 111 (47% K), 113 (53% O), 113 (59% K), 114 (75% O), 115 (82% K), 115 (81% K), 118 (62% O), 121 (58% K), 122 (69% O), 125 (59% Nb), 126 (60% Nb), 126 (55% Nb), 126 (53% Nb), 130 (41% K), 130 (45% K), 133 (40% O), 135 (49% K), 137 (76% K), 137 (57% K), 137 (70% O), 138 (42% O), 140 (51% K), 142 (51% O), 144 (51% K), 145 (53% O), 146 (53% O), 146 (50% O), 147 (49% O), 152 (49% O), 154 (51% O), 155 (50% O), 156 (57% O), 157 (48% O), 158 (63% O), 158 (51% O), 163 (44% O), 168 (86% O), 169 (90% O), 169 (86% O), 170 (90% O), 174 (79% O), 176 (79% O), 176 (66% O), 176 (79% O), 177 (62% O), 179 (65% O), 182 (58% O), 182 (78% O), 183 (57% O), 184 (79% O), 184 (79% O), 186 (80% O), 188 (77% O), 191 (69% O), 193 (86% O), 195 (86% O), 199 (53% O), 199 (59% O), 199 (60% O), 200 (58% O), 202 (57% O), 202 (59% O), 202 (70% Nb), 202 (67% Nb), 203 (68% Nb), 203 (66% Nb), 203 (50% O), 204 (58% O), 204 (59% O), 205 (51% Nb), 206 (54% O), 207 (49% O), 212 (68% O), 215 (73% O), 216 (67% O), 217 (74% O), 221 (85% O), 221 (84% O), 224 (88% O), 224 (86% O), 229 (83% O), 230 (78% O), 234 (60% O), 235 (55% O), 236 (71% O), 237 (72% O), 237 (70% O), 238 (70% O), 238 (58% O), 240 (54% O), 242 (81% O), 243 (78% O), 254 (64% O), 254 (66% O), 255 (65% O), 255 (69% O), 255 (67% O), 255 (67% O), 256 (68% O), 256 (71% O), 260 (67% O), 260 (66% O), 261 (70% O), 261 (67% O), 268 (90% O), 268 (90% O), 269 (91% O), 269 (91% O), 276 (82% O), 276 (82% O), 277 (81% O), 277 (82% O), 281 (88% O), 282 (86% O), 282 (88% O), 283 (86% O), 288 (72% O), 288 (73% O), 288 (74% O), 289 (75% O), 294 (94% O), 294 (94% O), 295 (94% O), 295 (94% O), 297 (91% O), 297 (90% O), 299 (91% O), 299 (91% O), 304 (79% O), 304 (78% O), 306 (76% O), 306 (75% O), 319 (73% O), 320 (72% O), 320 (74% O), 320 (72% O), 333 (89% O), 333 (89% O), 333 (88% O), 333 (87% O), 353 (59% O), 353 (59% O), 358 (97% O), 358 (64% O), 358 (60% O), 359 (97% O), 359 (97% O), 360 (98% O), 367 (56% Nb), 368 (53% O), 368 (55% O), 369 (51% O), 375 (80% O), 378 (72% O), 378 (71% O), 378 (72% O), 380 (90% O), 380 (90% O), 380 (89% O), 380 (90% O), 406 (80% O), 406 (80% O), 407 (79% O), 407 (80% O), 423 (97% O), 423 (97% O), 424 (97% O), 424 (97% O), 432 (86% O), 433 (87% O), 433 (86% O), 434 (85% O), 442 (83% O), 447 (89% O), 447 (89% O), 448 (89% O), 471 (86% O), 471 (85% O), 472 (90% O), 472 (89% O), 475 (87% O), 475 (88% O), 477 (84% O), 477 (83% O), 496 (96% O), 497 (96% O), 497 (96% O), 497 (96% O), 501 (90% O), 504 (92% O), 505 (91% O), 511 (94% O), 513 (91% O), 515 (93% O), 516 (90% O), 517 (89% O), 526 (92% O), 527 (92% O), 528 (91% O), 529 (92% O), 536 (86% O), 536 (86% O), 537 (87% O), 537 (87% O), 542 (88% O), 548 (87% O), 549 (88% O), 549 (86% O), 549 (87% O), 554 (86% O), 555 (85% O), 556 (85% O), 565 (90% O), 566 (89% O), 570 (89% O), 571 (89% O), 578 (91% O), 578 (91% O), 579 (91% O), 579 (91% O), 611 (88% O), 611 (88% O), 612 (88% O), 612 (88% O), 619 (86% O), 620 (86% O), 620 (86% O), 620 (86% O), 672 (92% O), 699 (93% O), 699 (93% O), 702 (94% O), 743 (88% O), 743 (88% O), 765 (88% O), 765 (88% O), 783 (93% O), 798 (94% O), 798 (94% O), 799 (94% O), 826 (91% O), 842 (85% O), 842 (85% O), 848 (93% O), 848 (93% O), 850 (93% O), 850 (93% O), 854 (99% O), 854 (99% O), 855 (98% O), 855 (98% O), 856 (85% O), 856 (85% O), 864 (94% O), 868 (92% O), 870 (95% O), 870 (95% O), 875 (86% O), 882 (87% O), 886 (85% O). In a polar crystal these are the transverse frequencies.", "The lowest frequency is too near zero to tell whether the crystal would distort, since for such a vibration a real one under 20 cm⁻¹ can't be told from an imaginary one.", "Each element's frequency in cm⁻¹, if one of its atoms moved in every primitive cell, all in step, with the other atoms held, as a root mean square over sites and directions: K 109, Nb 295 and O 458. The root mean square of all the frequencies at Γ, with the three acoustic ones as zero, is 392 cm⁻¹."], "on_the_method": {"caveats": ["The lowest frequency is too near zero to tell whether the crystal would distort, since for such a vibration a real one under 20 cm⁻¹ can't be told from an imaginary one."]}}, "run_times": {"this_calculation": ["Our DFT code, PBE DFPT Γ-point phonons with their ground state (108 atoms, 12 k-points): 12 h on 16 vCPUs (Intel Xeon)."]}}